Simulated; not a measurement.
{"reaction": "RhBr2 → RhBr + Br", "what": "Loss of Br from rhodium dibromide as a radical, in the gas", "about": "Each species is calculated as one uncharged molecule in vacuum, in its lowest form found, whatever its form in a real solid, liquid or vapour. Molecules are chosen to fill series, and some have never been made.", "series": ["Loss of Br from MBr2 as a radical, in the gas", "Loss of X from RhX2 as a radical, in the gas", "Loss of Br from RhBrₙ as a radical, in the gas"], "method": {"program": "The DFT code, in Gaussian basis sets, with all electrons and scalar relativity (X2C).", "structures": "Shapes, conformers and spins were searched with the learned potential OrbMol-v2. The lowest few of each spin were then relaxed in PBE0-D3(BJ), which also gave the harmonic vibrations. That used x2c-TZVPPall on C and H, and the energies' basis on other atoms.", "energies": "Single points on those structures, each with a search for lower electronic states, in x2c-TZVPPall (quadruple zeta from K on) with added diffuse functions, and with no counterpoise correction. Open shells are unrestricted, and so is a singlet where that lowers it. Each species has the spin that is lowest in ωB97M-V, which is the main method. ωB97M(2) is a double hybrid. Its second-order term can fail badly for a partly filled d shell, above all in the first row.", "CCSD(T)": "On restricted Hartree–Fock orbitals, in x2c-TZVPPall, plus MP2's change on going to x2c-QZVPPall with added diffuse functions. Hf to Hg instead have cc-pwCVTZ-PP and cc-pwCVQZ-PP, with core potentials. The valence is correlated, with any shells just under it, and the rest is frozen. It isn't extrapolated to a complete basis. Where CCSD(T)'s reference wasn't Hartree–Fock's lowest determinant, both runs of MP2 kept that reference, by maximum overlap. ", "thermal_terms": "An ideal gas at 1 bar, of rigid rotors with PBE0-D3(BJ)'s unscaled harmonic vibrations. The entropy of modes under about 100 cm⁻¹ is damped by Grimme's formula. Only one conformer counts, so entropies and free energies of floppy molecules are rough. All the methods share these terms, and the spin–orbit shift.", "charges_and_bond_orders": "Intrinsic charges and spin populations come from the DFT code's own form of intrinsic atomic orbitals, and bond orders are Wiberg–Mayer indices in similar orbitals.", "spin_orbit_coupling": "Its shift is that of self-consistent two-component PBE0, in a triple-zeta basis with spin–orbit core potentials on heavy atoms. A light degenerate radical has its first-order lowering instead, and a free F, Cl or Br atom has its hydride's shift plus that lowering (an atom's from the DFT code's built-in PBE atom)."}, "check_against_measurements": "This reaction counts as unchecked, as the check had too few cases like it. On 30 measured transition metals' bond enthalpies (nearly all to F, Cl or methyl, and none of them to Zr or Hf), ωB97M-V is off by a mean of 18 kJ/mol (4.8%), and passes the marks that were set beforehand.", "check_of_the_search": "Of 139 random reactions that were searched again, with 2.5 times the effort and other random starts, 0 of 263 species and 2 of 32 saddles came out over 4 kJ/mol lower. The largest fall in a barrier was 41 kJ/mol (13%). The reaction enthalpies moved by a mean of 0.1 kJ/mol (0.04%). That leaves out 1 whose repeat hadn't ended.", "doubts": ["RhBr has a degenerate ground state, whose spin–orbit lowering (about 14 kJ/mol to first order) is treated only roughly, and may be missed in part or wholly. Every method shares that error.", "Some of these results are doubtful; see the notes after them."], "products_less_reactants": {"enthalpy_at_298_K_kJ_per_mol": {"ωB97M-V": 231.5, "PBE0-D3(BJ)": 258.5, "r²SCAN-D4": 283.8, "ωB97M(2)": 253.6, "CCSD(T)": 251.4}, "agreement": "The 5 values agree on its sign. They span 52 kJ/mol, or 23% of ωB97M-V's.", "its_parts_kJ_per_mol": {"ωB97M-V electronic energy": 248.8, "spin–orbit shift": -15.7, "PBE0-D3(BJ) zero-point energy": -2.3, "heating to 298 K": 0.6}, "PBE0-D3(BJ)_entropy_at_298_K_J_per_mol_K": 123, "ωB97M-V_Gibbs_energy_at_1_bar_kJ_per_mol": {"298 K": 195, "500 K": 168, "700 K": 141}, "D3(BJ)_dispersion's_part_of_PBE0's_value_kJ_per_mol": 4.3}, "the_broken_bond_in_PBE0-D3(BJ)": {"ligand": "Br", "distances_Å": {"Rh–Br": 2.334}, "bond_order": 0.89, "relaxed_force_constant_N_per_m": 207, "ligand's_intrinsic_charge_e": -0.38, "ligand's_Bader_charge_e": -0.39, "electronic_energy_to_part_the_unrelaxed_fragments_kJ_per_mol": 277, "their_relaxation_afterwards_kJ_per_mol": {"the rest": -1, "the ligand": 0}}, "ceilings_on_the_rate": {"method": "A rough ceiling, as no path was searched: the equilibrium constant, times the rate at which the two products would rejoin if every collision of hard spheres 5 Å across did so, and at most kT/h. A barrier to rejoining, a change of spin or the need to line up makes the real rate lower, perhaps by powers of ten. It's the forward rate alone, in the high-pressure limit, so a small molecule at a reactor's pressure can be far slower, and a surface far faster. The rates aren't checked against measurements, and an error of 10 kJ/mol changes one 8-fold at 300 °C. The methods share their entropies, whose error can be tenfold too, and isn't in the spread.", "200 °C": {"log10_of_the_rate_per_s": {"ωB97M-V": -9.2, "PBE0-D3(BJ)": -12.2, "r²SCAN-D4": -15.0, "ωB97M(2)": -11.7, "CCSD(T)": -11.4}, "spread_across_methods_in_powers_of_ten": 5.8, "in_ωB97M-V": {"set_by": "the products' parting", "ΔH_kJ_per_mol": 231, "log10_of_the_prefactor_of_exp(−ΔH/RT)_per_s": 16.3}}, "300 °C": {"log10_of_the_rate_per_s": {"ωB97M-V": -4.7, "PBE0-D3(BJ)": -7.2, "r²SCAN-D4": -9.5, "ωB97M(2)": -6.8, "CCSD(T)": -6.6}, "spread_across_methods_in_powers_of_ten": 4.8, "in_ωB97M-V": {"set_by": "the products' parting", "ΔH_kJ_per_mol": 231, "log10_of_the_prefactor_of_exp(−ΔH/RT)_per_s": 16.3}}, "400 °C": {"log10_of_the_rate_per_s": {"ωB97M-V": -1.6, "PBE0-D3(BJ)": -3.7, "r²SCAN-D4": -5.6, "ωB97M(2)": -3.3, "CCSD(T)": -3.1}, "spread_across_methods_in_powers_of_ten": 4.1, "in_ωB97M-V": {"set_by": "the products' parting", "ΔH_kJ_per_mol": 231, "log10_of_the_prefactor_of_exp(−ΔH/RT)_per_s": 16.4}}}, "species": [{"species": "RhBr2", "name": "rhodium dibromide", "formula": "Br2Rh", "spin": "quartet", "⟨S²⟩_in_ωB97M-V": 3.759, "spins_tried": ["doublet", "quartet"], "electronic_energies_of_other_low_spins_over_this_one_kJ_per_mol": {"broken-symmetry doublet (a mixture of spins, with ⟨S²⟩ = 1.76 in ωB97M-V)": {"ωB97M-V": 42.2, "PBE0-D3(BJ)": 32.6, "r²SCAN-D4": 23.5, "ωB97M(2)": 40.4}}, "starts_relaxed": {"by the learned potential": 18, "by DFT, until clearly higher": 6}, "in_PBE0-D3(BJ)": {"bonds_to_the_centre": [{"ligand": "Br", "count": 2, "distances_Å": {"Rh–Br": 2.334}, "bond_order": 0.89, "relaxed_force_constant_N_per_m": 207, "ligand's_intrinsic_charge_e": -0.38}], "angles_degrees": {"Br–Rh–Br": [180]}, "centre's_charge_e": {"intrinsic": 0.76, "Bader": 0.77}, "centre's_intrinsic_spin_population": 2.37, "dipole_moment_D": 0.0, "highest_filled_level_eV": -8.11, "orbital_gap_eV": 3.36, "zero_point_energy_kJ_per_mol": 3.8, "entropy_at_298_K_J_per_mol_K": 314, "strongest_harmonic_infrared_bands_[cm⁻¹,km/mol]": [[330, 96]], "atoms_Å": "Rh 0.000 0.000 0.000; Br 2.191 -0.167 0.786; Br -2.192 0.165 -0.785"}}, {"species": "RhBr", "name": "rhodium monobromide", "formula": "BrRh", "spin": "triplet", "⟨S²⟩_in_ωB97M-V": 2.003, "spins_tried": ["singlet", "triplet", "quintet"], "electronic_energies_of_other_low_spins_over_this_one_kJ_per_mol": {"broken-symmetry singlet (a mixture of spins, with ⟨S²⟩ = 0.90 in ωB97M-V)": {"ωB97M-V": 26.7, "PBE0-D3(BJ)": 30.0, "r²SCAN-D4": 36.2, "ωB97M(2)": 29.0}}, "starts_relaxed": {"by the learned potential": 26, "by DFT, until clearly higher": 3}, "in_PBE0-D3(BJ)": {"bonds_to_the_centre": [{"ligand": "Br", "count": 1, "distances_Å": {"Rh–Br": 2.385}, "bond_order": 0.81, "relaxed_force_constant_N_per_m": 177, "ligand's_intrinsic_charge_e": -0.51}], "centre's_charge_e": {"intrinsic": 0.51, "Bader": 0.49}, "centre's_intrinsic_spin_population": 1.96, "dipole_moment_D": 4.94, "highest_filled_level_eV": -6.59, "orbital_gap_eV": 3.28, "zero_point_energy_kJ_per_mol": 1.5, "entropy_at_298_K_J_per_mol_K": 262, "strongest_harmonic_infrared_bands_[cm⁻¹,km/mol]": [[258, 13]], "atoms_Å": "Rh 0.000 0.000 0.000; Br -1.425 -1.845 -0.501"}}, {"species": "Br", "name": "bromine atom", "formula": "Br", "smiles": "[Br]", "spin": "doublet", "⟨S²⟩_in_ωB97M-V": 0.752}], "notes_on_the_results": {"doubts": ["The DFT code warned of RhBr2 in CCSD(T) (reference not lowest), so that method's value is less sure.", "The DFT code warned of RhBr in r²SCAN-D4 (unstable start), so that method's value is less sure."]}, "run_times": ["search over shapes, conformers and spins, with the learned potential OrbMol-v2, 2 runs (2 to 3 atoms): 9 to 13 s each on 4 vCPUs (AMD EPYC, Intel Xeon).", "PBE0-D3(BJ) relaxations and vibrations, in the DFT code, 3 runs (1 to 3 atoms): 7 to 2,254 s each on 4 vCPUs (AMD EPYC, Intel Xeon).", "single points in four functionals, with PBE0's charges and bond orders, in the DFT code, 5 runs (1 to 3 atoms): 12 to 458 s each on 4 vCPUs (AMD EPYC, Intel Xeon).", "PBE0 single points without and with spin–orbit coupling, in the DFT code, 3 runs (2 to 3 atoms): 3 to 120 s each on 4 vCPUs (AMD EPYC).", "CCSD(T) in a triple-zeta basis, and MP2 in a quadruple-zeta one, in the DFT code, 2 runs (3 atoms): 184 to 287 s each on 8 vCPUs (AMD EPYC).", "CCSD(T) in a triple-zeta basis, and MP2 in a quadruple-zeta one, in the DFT code, 2 runs (1 to 2 atoms): 4 to 87 s each on 4 vCPUs (AMD EPYC).", "PBE0-D3(BJ) single points of the two unrelaxed fragments, in the DFT code (2 atoms): 28 s on 4 vCPUs (AMD EPYC)."]}